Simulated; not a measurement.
{"material": "amorphous SiO₂/largely crystalline HfO₂ with an oxide layer of 75% Be and 25% Sc", "family": "dipole layers between amorphous silica and largely crystalline hafnia", "design": {"dopant": "Sc", "codopant": "Be", "share": 75}, "added_cations_1e14_per_cm2": {"Be": 5.44, "Sc": 1.81}, "method": "Learned potentials made this structure. NEP89 quenched the two films, and PET-MAD relaxed them, and then, with every mass set to 25 u, melted the middle of the stack at 5000 K, held it at 3200 K for 4.5 ps, cooled it to 1400 K in 9 ps and then to 100 K, and relaxed it. r²SCAN at 500 eV (PAW, Γ point, dipole correction) then relaxed it for up to 12 steps, towards 0.12 eV/Å. Atoms tagged 0 stayed where the potentials put them, and those tagged 2 moved as one body. The undoped stacks' and crystalline oxides' values were calculated beforehand in the DFT code, with the same PAW files. A threshold shift is the vacuum step of a blank, which is the same stack with a layer of HfO₂, less this stack's.", "check_against_measurements": "This method missed its check: for six elements, differences between mean shifts were 0.32 V off, where 0.25 was allowed and predicting no change gives 0.44. That supports a large change's direction, and not its size. The other quantities are unchecked. No measured shift was compared for Be. Measured with Sc alone, in other stacks: −0.05 V for a whole film of its oxide, with fixed charge taken out (Adachi et al., ECS Transactions 11(4), 157, 2007).", "limits": "There is no silicon channel, gate metal or fixed charge, and the layer was put at the interface by hand. The potentials have no explicit long-range electrostatics. PET-MAD's energies favour large dipoles more than r²SCAN's do, so it probably exaggerates differences between layers. The slab's free faces can set its gap. The melt's height is fixed by an assumed volume for each oxide, which the added thickness mostly repeats.", "note": "This is one small glass. Its step scatters from glass to glass by 0.6 to 1.2 V, depending on the layer, so only the mean of many is a prediction. A state's shares are as the DFT code divides it among the atoms, and another division would give other shares.", "zero_of_the_shifts": "The blank only adds HfO₂ to HfO₂, which should shift nothing, yet its vacuum step lies 0.26 ± 0.05 V from that of the stack with no layer, for an unknown cause. So the zero of these shifts is unsure by about that much, and those from the blank were mostly more negative than the measured ones.", "threshold_shift_of_all_cells_V": {"mean": 0.051, "standard_error": 0.065, "cells": 128, "mean_from_the_stack_with_no_layer": 0.316}, "r2SCAN": {"vacuum_step_hafnia_less_silica_eV": -2.232, "slab_gap_eV": 4.008, "highest_filled_state_shares": {"Si": 0.03, "O": 0.95, "Hf": 0.0, "Be": 0.01, "Sc": 0.01}, "lowest_empty_state_shares": {"Si": 0.0, "O": 0.4, "Hf": 0.59, "Be": 0.0, "Sc": 0.0}, "threshold_shift_V": 0.399, "largest_force_left_eV_per_angstrom": 0.096, "dopants": {"Be": {"effective_coordination_number": 3.58, "oxygen_bond_angstrom": 1.626, "share_of_its_oxygens_on_Si": 0.39, "share_of_its_oxygens_on_Hf": 0.67}, "Sc": {"effective_coordination_number": 4.55, "oxygen_bond_angstrom": 2.036, "share_of_its_oxygens_on_Si": 0.33, "share_of_its_oxygens_on_Hf": 0.56}}, "Si_O_Si_bridges": 41, "oxygens_on_one_Si": 14, "O_O_bonds": 0}, "structure_from_the_learned_potentials": {"cell_angstrom": [10.5, 10.5, 28.0], "elements": "Si O O O O Si O Si O O O O O O O O Si O O O O Si Si O Si Si Si Si O O O O O O O O O Si O O O Si Si O O O Si O Si Si Si Si O O Si O O O O O O O Si Si O O Si Si O Si O O Hf O O O Hf O O Hf O Hf Hf Hf O O O Hf Hf Hf O O O O O O O O O O O Hf O Hf Hf O O O Hf Hf O Hf O Hf O O O O O Hf Hf O O O O O Hf O O O O Hf Hf O Hf O O O O O O O Hf Hf O O Be O O O Sc Be Be Sc O Be Be O O O Be", "tags": "11111001100110100000000001110111011111111100100110011011011010110000000121211111112121121212121212212222112111111121222221222111221221112222122211111111111111111", "positions_angstrom": [[2.618, 9.528, 10.87], [6.199, 3.86, 11.425], [6.022, 9.589, 18.558], [2.769, 7.938, 10.634], [3.953, 10.353, 10.423], [8.188, 0.898, 6.856], [1.486, 5.811, 5.207], [3.444, 2.847, 14.33], [10.053, 4.266, 14.248], [5.612, 6.841, 7.203], [10.018, 4.666, 8.466], [8.135, 2.262, 10.618], [6.198, 1.33, 12.304], [2.063, 1.444, 7.827], [8.697, 8.936, 10.466], [3.98, 1.221, 5.878], [5.26, 0.381, 6.449], [0.76, 6.857, 7.522], [5.217, 0.581, 8.049], [10.128, 4.132, 5.96], [8.543, 2.496, 7.182], [6.962, 6.324, 8.002], [1.515, 7.2, 6.116], [6.756, 0.891, 6.044], [4.861, 9.972, 9.158], [2.713, 6.329, 10.832], [9.627, 1.697, 10.918], [3.142, 10.5, 13.62], [9.312, 0.175, 5.882], [3.182, 1.623, 13.307], [8.21, 2.791, 13.119], [4.162, 5.582, 10.702], [3.102, 7.544, 6.33], [9.963, 8.412, 12.836], [4.952, 2.781, 14.962], [2.293, 9.778, 12.435], [6.262, 9.449, 9.768], [9.897, 4.95, 15.687], [1.482, 10.232, 9.977], [10.376, 1.595, 9.478], [6.445, 5.515, 9.317], [5.811, 5.352, 10.817], [1.259, 4.335, 5.92], [4.125, 8.691, 8.464], [1.653, 5.718, 9.763], [7.865, 5.227, 7.136], [2.407, 1.551, 6.197], [9.418, 6.503, 15.433], [9.818, 2.91, 13.365], [0.943, 5.465, 8.343], [9.067, 4.085, 7.215], [7.731, 9.145, 9.186], [7.309, 2.706, 15.514], [0.387, 9.993, 7.746], [8.861, 9.339, 12.032], [10.351, 1.72, 14.386], [1.448, 0.438, 5.501], [9.474, 0.368, 11.872], [2.064, 6.102, 12.311], [7.754, 7.709, 8.435], [10.468, 2.755, 11.89], [8.077, 10.421, 8.201], [7.088, 2.555, 11.86], [2.771, 5.932, 13.758], [0.643, 8.482, 5.563], [5.111, 9.277, 6.124], [0.287, 9.986, 6.123], [4.492, 8.036, 7.008], [2.027, 2.975, 5.463], [0.948, 0.635, 8.747], [1.867, 4.512, 7.423], [4.095, 6.789, 13.922], [8.478, 9.807, 21.255], [1.716, 6.497, 14.944], [4.597, 9.8, 22.741], [5.951, 2.803, 19.07], [10.078, 1.053, 18.616], [6.792, 0.293, 14.739], [8.718, 1.224, 17.188], [2.133, 6.377, 17.066], [5.885, 6.614, 18.014], [4.652, 8.046, 18.684], [0.643, 1.045, 22.352], [2.135, 9.844, 17.291], [7.363, 1.058, 20.971], [8.822, 6.227, 19.157], [9.089, 9.513, 15.131], [5.895, 1.053, 22.365], [10.43, 8.14, 14.743], [3.235, 6.291, 21.26], [3.455, 9.781, 19.088], [1.788, 9.793, 22.779], [6.096, 4.355, 17.034], [4.598, 6.294, 22.742], [3.529, 6.282, 19.109], [1.79, 6.29, 22.779], [0.715, 2.867, 18.735], [7.043, 6.306, 22.793], [1.793, 2.792, 22.778], [0.718, 8.234, 16.746], [4.648, 4.55, 20.777], [0.646, 8.044, 22.356], [4.644, 1.048, 20.78], [0.645, 4.543, 22.355], [2.231, 2.772, 17.422], [3.348, 1.029, 17.316], [4.6, 2.802, 22.734], [8.746, 4.588, 16.872], [4.774, 4.561, 18.595], [9.939, 8.044, 18.593], [3.242, 4.618, 17.164], [4.875, 0.987, 18.653], [6.848, 7.929, 15.235], [10.023, 4.648, 18.683], [9.89, 1.057, 20.768], [3.491, 2.866, 19.066], [9.895, 8.052, 20.772], [4.648, 8.043, 20.783], [9.848, 9.807, 22.726], [5.894, 4.553, 22.367], [8.481, 6.306, 21.26], [6.57, 5.38, 14.848], [7.366, 8.055, 20.975], [7.043, 2.804, 22.787], [7.04, 9.804, 22.784], [8.695, 9.849, 19.146], [7.238, 6.424, 16.501], [7.473, 9.252, 12.929], [2.117, 1.043, 20.964], [9.849, 6.301, 22.734], [8.745, 2.932, 19.117], [8.479, 2.807, 21.256], [3.234, 9.794, 21.262], [0.713, 9.797, 18.753], [7.331, 2.779, 17.584], [3.309, 8.076, 17.112], [9.892, 4.555, 20.771], [2.121, 8.042, 20.971], [7.365, 4.56, 20.976], [2.117, 4.542, 20.965], [0.785, 6.366, 18.576], [9.851, 2.803, 22.728], [5.896, 8.05, 22.369], [3.233, 2.795, 21.257], [4.639, 9.97, 13.694], [2.222, 2.54, 15.397], [1.198, 1.273, 15.25], [0.86, 1.046, 16.884], [2.083, 10.319, 14.967], [5.978, 1.311, 17.045], [8.597, 1.042, 15.208], [6.179, 3.916, 15.351], [6.038, 0.127, 13.254], [5.988, 6.944, 13.635], [3.125, 4.343, 13.854], [7.488, 9.259, 14.602], [7.516, 9.266, 18.27], [6.406, 6.444, 11.816], [8.235, 8.098, 17.505], [0.671, 4.67, 16.688], [6.053, 1.572, 15.463]]}, "structure_after_r2SCAN": {"cell_angstrom": [10.5, 10.5, 28.0], "elements": "Si O O O O Si O Si O O O O O O O O Si O O O O Si Si O Si Si Si Si O O O O O O O O O Si O O O Si Si O O O Si O Si Si Si Si O O Si O O O O O O O Si Si O O Si Si O Si O O Hf O O O Hf O O Hf O Hf Hf Hf O O O Hf Hf Hf O O O O O O O O O O O Hf O Hf Hf O O O Hf Hf O Hf O Hf O O O O O Hf Hf O O O O O Hf O O O O Hf Hf O Hf O O O O O O O Hf Hf O O Be O O O Sc Be Be Sc O Be Be O O O Be", "tags": "11111001100110100000000001110111011111111100100110011011011010110000000121211111112121121212121212212222112111111121222221222111221221112222122211111111111111111", "positions_angstrom": [[2.622, 9.676, 10.887], [6.24, 4.196, 11.528], [6.129, 10.194, 18.311], [2.737, 8.102, 10.62], [3.961, 10.449, 10.394], [8.188, 0.898, 6.856], [1.486, 5.811, 5.207], [3.566, 3.326, 14.124], [10.123, 4.742, 14.016], [5.612, 6.841, 7.203], [10.018, 4.666, 8.466], [8.185, 2.658, 10.474], [6.307, 1.627, 12.119], [2.063, 1.444, 7.827], [8.728, 9.074, 10.418], [3.98, 1.221, 5.878], [5.26, 0.381, 6.449], [0.76, 6.857, 7.522], [5.217, 0.581, 8.049], [10.128, 4.132, 5.96], [8.543, 2.496, 7.182], [6.962, 6.324, 8.002], [1.515, 7.2, 6.116], [6.756, 0.891, 6.044], [4.861, 9.972, 9.158], [2.687, 6.492, 10.784], [9.64, 1.993, 10.768], [3.223, 10.947, 13.5], [9.312, 0.175, 5.882], [3.274, 2.066, 13.126], [8.344, 3.076, 12.986], [4.158, 5.79, 10.704], [3.102, 7.544, 6.33], [10.036, 8.784, 12.697], [5.072, 3.258, 14.738], [2.352, 10.066, 12.438], [6.254, 9.437, 9.774], [9.997, 5.484, 15.442], [1.44, 10.328, 10.032], [10.375, 1.682, 9.366], [6.431, 5.548, 9.313], [5.805, 5.614, 10.812], [1.259, 4.335, 5.92], [4.125, 8.691, 8.464], [1.671, 5.787, 9.741], [7.865, 5.227, 7.136], [2.407, 1.551, 6.197], [9.537, 7.042, 15.205], [9.949, 3.351, 13.154], [0.943, 5.465, 8.343], [9.067, 4.085, 7.215], [7.72, 9.155, 9.164], [7.4, 3.275, 15.276], [0.387, 9.993, 7.746], [8.877, 9.641, 11.917], [10.499, 2.208, 14.2], [1.448, 0.438, 5.501], [9.412, 0.69, 11.741], [2.001, 6.352, 12.255], [7.754, 7.709, 8.435], [10.535, 3.083, 11.67], [8.077, 10.421, 8.201], [7.17, 2.888, 11.749], [2.879, 6.415, 13.613], [0.643, 8.482, 5.563], [5.111, 9.277, 6.124], [0.287, 9.986, 6.123], [4.492, 8.036, 7.008], [2.027, 2.975, 5.463], [0.948, 0.635, 8.747], [1.867, 4.512, 7.423], [4.162, 7.348, 13.587], [8.585, 10.444, 21.01], [1.873, 7.04, 14.804], [4.704, 10.438, 22.496], [6.054, 3.44, 18.836], [10.17, 1.675, 18.372], [6.876, 0.792, 14.574], [8.828, 1.841, 16.929], [2.251, 6.989, 16.911], [5.972, 7.17, 17.839], [4.775, 8.67, 18.439], [0.75, 1.683, 22.107], [2.24, 10.455, 17.109], [7.47, 1.696, 20.726], [8.896, 6.826, 18.905], [9.187, 10.041, 14.919], [6.002, 1.69, 22.12], [10.566, 8.681, 14.571], [3.342, 6.928, 21.016], [3.562, 10.399, 18.862], [1.895, 10.43, 22.534], [6.194, 4.954, 16.779], [4.704, 6.932, 22.497], [3.602, 6.918, 18.864], [1.897, 6.928, 22.534], [0.812, 3.486, 18.518], [7.15, 6.944, 22.548], [1.899, 3.429, 22.533], [0.82, 8.804, 16.58], [4.754, 5.188, 20.532], [0.752, 8.681, 22.111], [4.75, 1.686, 20.535], [0.751, 5.181, 22.11], [2.318, 3.403, 17.197], [3.442, 1.652, 17.104], [4.707, 3.44, 22.489], [8.841, 5.139, 16.625], [4.887, 5.192, 18.35], [10.036, 8.656, 18.355], [3.351, 5.23, 16.937], [4.97, 1.62, 18.415], [6.872, 8.485, 15.13], [10.112, 5.253, 18.44], [9.997, 1.695, 20.523], [3.586, 3.492, 18.832], [10.002, 8.689, 20.527], [4.754, 8.68, 20.538], [9.954, 10.444, 22.481], [6.001, 5.19, 22.122], [8.588, 6.944, 21.016], [6.672, 5.962, 14.609], [7.472, 8.692, 20.73], [7.15, 3.442, 22.542], [7.147, 10.442, 22.539], [8.784, 10.483, 18.902], [7.326, 6.966, 16.293], [7.498, 9.545, 12.834], [2.224, 1.681, 20.719], [9.956, 6.939, 22.489], [8.832, 3.547, 18.882], [8.586, 3.445, 21.011], [3.34, 10.432, 21.017], [0.803, 10.417, 18.545], [7.433, 3.378, 17.341], [3.418, 8.695, 16.894], [9.999, 5.192, 20.526], [2.228, 8.679, 20.726], [7.472, 5.197, 20.731], [2.224, 5.18, 20.72], [0.868, 6.954, 18.381], [9.958, 3.44, 22.483], [6.003, 8.688, 22.124], [3.34, 3.432, 21.012], [4.711, 10.403, 13.582], [2.324, 3.086, 15.175], [1.309, 1.821, 15.082], [0.961, 1.655, 16.69], [2.177, 10.862, 14.85], [6.093, 1.9, 16.833], [8.675, 1.585, 14.946], [6.291, 4.488, 15.089], [6.084, 0.541, 13.153], [6.08, 7.568, 13.399], [3.351, 4.861, 13.734], [7.582, 9.752, 14.489], [7.624, 9.886, 18.017], [6.418, 6.823, 11.651], [8.333, 8.693, 17.292], [0.764, 5.239, 16.467], [6.166, 2.129, 15.257]]}, "run_times": ["melt and quench of 2 cells with the learned potential PET-MAD, 64 runs (161 atoms): 1,920 to 4,810 s each on 4 vCPUs (AMD EPYC, Intel Xeon).", "r²SCAN relaxation, 128 runs (161 atoms): 111 to 1,269 s each on 16 vCPUs (AMD EPYC, Intel Xeon).", "HSE06 single point, 4 runs (161 atoms): 605 to 812 s each on 16 vCPUs (AMD EPYC, Intel Xeon)."]}